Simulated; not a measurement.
{"formula": "V3O7", "space_group": "Pmmn", "property": "Bader charges", "method": {"name": "r²SCAN+U+rVV10 (U = 1 eV on V), with Bader's analysis of the density", "program": "our DFT code", "known_error": "In our tests on over 100 crystals, our DFT code's and VASP's mean charges of an element differed by 0.01 e in the median, and by about 0.3 e at most, in perchlorates, where our DFT code's match a calculation with all the electrons."}, "notes": ["Sites are numbered by element in the order of the structure's list, and are given only where an element's atoms differ by 0.05 e or more.", "A Bader charge is not an oxidation state: in a salt it's usually smaller, and in an alloy it also counts how the atoms share the space.", "Our own script averages the atoms' charges, and gives any maximum of the density on a bond between two like atoms of a non-metal or metalloid to those atoms.", "The remaining notes are on the crystal's structure and ground state.", "r²SCAN+U+rVV10 can choose the wrong magnetic order, or give one to a crystal that really has none.", "A U can give moments to a compound with one d electron that really has none, as it does the metal SrVO₃, and VO₂, whose ions really pair."], "caution": "The crystal's structure or ground state is in some doubt; see the notes after the results.", "values": {"mean_charges_e": {"V": 2.26, "O": -0.97}, "charges_of_unlike_sites_e": {"V1": 2.15, "V2": 2.31, "O1": -0.83, "O2": -0.76, "O3": -1.11}, "mean_basin_volumes_Å3": {"V": 7.1, "O": 13.9}}, "structure": {"origin_choice": 2, "cell": {"a": 5.393, "b": 10.659, "c": 4.196}, "sites": [["V", "2a", 0.25, 0.25, 0.119], ["V", "4e", 0.25, 0.5234, 0.8878], ["O", "2a", 0.25, 0.25, 0.4977], ["O", "4e", 0.25, 0.5294, 0.5128], ["O", "8g", 0.0206, 0.1144, 0.9989]], "relaxed_in": "r²SCAN+U+rVV10 (U = 1 eV on V)", "starting_structure": "a calculated one from the Alexandria database"}, "ground_state": {"method": "r²SCAN+U+rVV10", "program": "our DFT code", "energy_above_hull_meV_per_atom": 40, "magnetic_order": "ferromagnetic", "kind_of_order_is_decided_in_this_method": false}, "notes_on_the_results": {"notes": ["The remaining notes are on the crystal's structure and ground state.", "Another structure of this formula, one from the Materials Project in space group C2/c, lies 36 meV per atom below the crystal.", "The magnetic order is undecided, since the lowest states are too close to rank with confidence."]}, "run_times": {"this_property": ["Our DFT code, r²SCAN+U+rVV10 single point with Bader charges (20 atoms, 168 k-points, spin-polarised): 28 s on 16 vCPUs (AMD EPYC)."]}}